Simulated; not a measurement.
{"formula": "Sr2RhO4", "space_group": "I4/mmm", "property": "magnetocrystalline anisotropy and orbital moments", "method": {"name": "r²SCAN with spin–orbit coupling, by second variation with a local stand-in for r²SCAN's exchange–correlation kernel in the spins' response", "program": "dft", "known_error": "On 20 ferromagnetic metals in our tests, given their measured structures and orders, it had the measured easy direction for 15 and the anisotropy constant within a factor of two for 10, but another order can reverse its sign."}, "notes": ["These values belong to the calculated collinear order, which may well not be the real one, and another order would have others.", "The finest k-mesh has 4,096 points, with 64 empty bands and a smearing of 0.1 eV.", "An element's sites are numbered as they come in the structure.", "The remaining notes are on the crystal's structure and ground state.", "A real form can lie above another if it is made at high pressure or temperature. DFT can also misrank two forms, as r²SCAN puts rutile above anatase, and hcp Co above bcc.", "Without a U, r²SCAN can turn an insulating oxide or halide with moments into a metal.", "r²SCAN can give a metal moments that are too large, or that the real one lacks, and can choose the wrong order."], "caution": "The crystal's structure or ground state is in some doubt; see the notes after the results.", "values": {"anisotropy_constant_MJ_per_m3": null}, "structure": {"cell": {"a": 3.889, "c": 12.643}, "sites": [["Sr", "4e", 0, 0, 0.3545], ["Rh", "2a", 0, 0, 0], ["O", "4c", 0, 0.5, 0], ["O", "4e", 0, 0, 0.162]], "relaxed_in": "r²SCAN", "starting_structure": "a calculated one from the Materials Project"}, "ground_state": {"method": "r²SCAN", "program": "dft", "energy_above_hull_meV_per_atom": 12, "magnetic_order": "ferromagnetic", "kind_of_order_is_decided_in_this_method": false}, "notes_on_the_results": {"notes": ["None of the figures below is given as a value, since it is an oxide or a halide that comes out as a metal, which is often false and then spoils the anisotropy.", "Spin–orbit coupling is added to the collinear state by second variation. In r²SCAN the spin moments within atomic spheres are Rh 0.59, O1 0.16 μB. The net spin moment gives μ₀M = 0.13 T.", "The easy axis comes out as c. Spins at right angles to it, along a, cost 0.83 meV per magnetic atom more, so K = 1.39 MJ/m³, to within about 0.11 from the k-points and their smearing.", "Orbital moments within atomic spheres, in second variation, with the spins along c and then along a, and positive where parallel to the atom's spin: Rh 0.048 and 0.057; O1 0.005 and 0.009 μB.", "The remaining notes are on the crystal's structure and ground state.", "The crystal lies 12 meV per atom above another structure of this formula, one from the Materials Project in space group I4_1/acd.", "The magnetic order is undecided, since the lowest states are too close to rank with confidence.", "The ground state leaves out spin–orbit coupling, which is strong on Rh, and can change or remove the moments, and with them the order and any gap."]}, "run_times": {"this_property": ["r²SCAN single point with force-theorem magnetic anisotropy (7 atoms, 512 k-points, spin-polarised): 43 s on 4 vCPUs (AMD EPYC).", "r²SCAN single point with force-theorem magnetic anisotropy (7 atoms, 512 k-points, 4,096-point k-mesh for the non-self-consistent bands, spin-polarised): 44 s on 16 vCPUs (AMD EPYC).", "pymatgen, Ewald sums of magnetic dipoles: 1 s on 4 vCPUs (AMD EPYC).", "Together these used 15 vCPU-minutes."]}}